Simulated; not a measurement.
{"formula": "CrNiAl12", "space_group": "Amm2", "property": "magnetic moments under pressure", "method": {"name": "r²SCAN, from cells of slightly less and more volume with the shape and atoms relaxed, at 0 K", "program": "dft", "known_error": "In our tests of r²SCAN on three strongly magnetic metals, the net moment's fall with pressure was within 12% of the measured one in two of them, but three times too small in YFe₂, and in 29 crystals whose d ln m/d ln V was 1 or more, another meta-GGA found no magnetic order in half, and typically differed by a factor of two in the rest."}, "notes": ["The remaining notes are on the crystal's structure and ground state.", "r²SCAN puts the magnetic metals Cr, Fe and Co too low in energy beside many of their compounds, so one that has been made can seem unstable, most of all where that element is among its competing phases.", "r²SCAN can give a metal moments that are too large, or that the real one lacks, and can choose the wrong order."], "values": {"log_moment_slope_with_log_volume": 10.3, "hydrostatic_bulk_modulus_GPa": 103}, "structure": {"cell": {"a": 8.699, "b": 7.457, "c": 6.53}, "sites": [["Cr", "2a", 0, 0, 0], ["Ni", "2b", 0.5, 0, 0.0673], ["Al", "4c", 0.1513, 0, 0.6802], ["Al", "4c", 0.3467, 0, 0.3856], ["Al", "4d", 0, 0.181, 0.3284], ["Al", "4e", 0.5, 0.1827, 0.7389], ["Al", "8f", 0.2526, 0.1781, 0.0285]], "relaxed_in": "r²SCAN", "starting_structure": "a calculated one, made by putting other elements into a structure from the Materials Project or the Crystallography Open Database and relaxing it with the learned potential PET-OMat"}, "ground_state": {"method": "r²SCAN", "program": "dft", "energy_above_hull_meV_per_atom": 56, "magnetic_order": "antiferromagnetic"}, "notes_on_the_results": {"notes": ["With 2% less and more volume (steps of 0.02 in ln V), and the shape and atoms relaxed, in the same magnetic order, the pressure changes by +2.16 and −1.95 GPa, which is a bulk modulus of 103 GPa. Each 1% of volume changes a by 0.38%, b by 0.31% and c by 0.32%.", "The integral of the spin density's size, which is 0.11 μB per atom, changes by −20.12% when squeezed and by +21.08% when stretched, so d ln m/d ln V is 10.30."]}, "run_times": {"this_property": ["r²SCAN relaxation in a fixed cell, 10 runs (28 atoms, 240 k-points, spin-polarised): from 45 s (2 steps) to 3.0 min (3 steps) on 16 vCPUs, summing to 19 min."]}}